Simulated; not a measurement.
{"formula": "Sr2HfO4", "space_group": "I4/mmm", "property": "point defect", "of": {"defect": "Hf on Sr's site"}, "method": {"name": "r²SCAN supercell at one k-point, searched from several starting structures in PBEsol, relaxed in VASP, given its energies by single points in our DFT code, corrected for its size, and set against HSE06's band edges", "program": "VASP 6.6.1 for the supercells' structures, with our DFT code for their energies, our DFT code for the band edges and the permittivity, and pydefect 0.10.1 for the correction", "known_error": "This sort of defect wasn't checked systematically, but donors' levels deeper than 0.1 eV were 0.4 eV from measured ones on average, and anion vacancies' 0.6 eV; formation energies were 0.5 eV off for Schottky and Frenkel pairs, nearly all in halides, and a like calculation of neutral oxygen vacancies was 0.8 eV off. All those tests but the oxygen vacancies' had VASP's energies for the supercells, and not our DFT code's. The cells weren't relaxed again in our DFT code, which would usually change the energies only slightly. A capture's relaxation and emission peak are more sensitive to that."}, "notes": ["Charges from +2 to 0 were calculated, in a supercell of 63 atoms whose images lie 10.8 Å apart. There, at one mean-value k-point, away from Γ, VASP relaxed eleven defect structures with PBEsol, and then, with r²SCAN, the best at each charge that the defect held. A relaxation stops, often at its first step in the second functional, once it is predicted to gain under 4 meV more in the first or 8 meV in the second, and that gain is counted. One that runs out of steps may have up to 50 meV left. The size correction (after Kumagai and Oba) uses a static permittivity of 16 to 92 by axis.", "The remaining notes are on the crystal's structure and ground state.", "The gap in r²SCAN is typically 20 to 30% too narrow, by our tests."], "caution": "Some of these results are doubtful; see the notes after them.", "values": {"host_band_gap_eV": 5.27, "stable_charges": [2, 1, 0], "further_charges_may_be_stable": true, "transition_levels": [{"charges": "+2/+1", "above_valence_band_eV": 4.37, "below_conduction_band_eV": 0.89, "kind": "electron localised at the defect"}, {"charges": "+1/0", "above_valence_band_eV": 4.41, "below_conduction_band_eV": 0.86}], "formation_energy_with_fermi_level_at_valence_band_top_eV": {"+2": -6.11, "+1": -1.74, "0": 2.67}, "formation_energy_with_fermi_level_in_mid_gap_eV": -0.84, "growth_for_these_energies": {"favours_the_defect": "most", "chemical_potentials_from_elements_at_0_K_eV": {"Hf": -0.41, "Sr": 0.0}, "in_equilibrium_with": ["the phases into which the crystal would decompose, in its place", "elemental Sr", "solid SrO from the Materials Project", "solid SrHfO₃ from the Materials Project"]}, "opposite_growth": {"chemical_potentials_from_elements_at_0_K_eV": {"Hf": -10.11, "Sr": -4.85}, "in_equilibrium_with": ["the phases into which the crystal would decompose, in its place", "O₂ gas at 1000 K and 1 bar", "solid SrO from the Materials Project", "solid SrHfO₃ from the Materials Project"], "adds_to_formation_energy_eV": 4.85}, "unpaired_electrons": {"+2": 0, "+1": 1, "0": 0}, "capture_of_a_carrier": {"charge_before": 1, "captures": "hole", "zero_phonon_line_eV": 4.37, "relaxation_energy_eV": 1.39, "mean_phonon_energy_meV": 45, "huang_rhys_factor": 30.5, "classical_barrier_to_nonradiative_capture_eV": 1.61, "emission_peak_if_radiative_eV": 2.99, "emission_width_at_300_K_eV": 0.7}}, "structure": {"cell": {"a": 4.09, "c": 12.745}, "sites": [["Sr", "4e", 0, 0, 0.3526], ["Hf", "2a", 0, 0, 0], ["O", "4c", 0, 0.5, 0], ["O", "4e", 0, 0, 0.1643]], "relaxed_in": "r²SCAN", "starting_structure": "a calculated one from the Materials Project"}, "ground_state": {"method": "r²SCAN", "program": "our DFT code", "energy_above_hull_meV_per_atom": 25, "magnetic_order": "none"}, "notes_on_the_results": {"notes": ["The perfect crystal gains by a distortion that a defect or a carrier set off in another calculation, so it is probably unstable at 0 K, and these numbers are for the undistorted form.", "From another starting structure this defect rearranged the whole cell, so a lower form exists, its energies are upper limits, and its levels may be wrong.", "Aligned by the mean electrostatic potential, HSE06's valence-band top lies 0.69 eV below r²SCAN's, and its conduction-band bottom 0.33 eV above r²SCAN's, whose gap is 4.25 eV with the supercell's settings. These values leave out spin–orbit coupling, which hardly changes the ground state's gap. Unless it is said below, a deep level stays put while those edges move, so its depth changes by that edge's shift.", "The formation energies and levels are from single points in our DFT code with r²SCAN, at the same k-point, on the structures that VASP relaxed: the perfect cell's and the defect's at charges of +2, +1 and 0, and also as the trapped electron distorts it. The elements' energies are our DFT code's too, as the chemical potentials are. The structures, the spins, the orbitals that decide which states count and the relaxation that follows a capture are VASP's. So are r²SCAN's own gap and band edges above, and the energy by which the perfect crystal traps a carrier, which therefore compares only roughly with the energies here.", "At the level (+2/+1) the electron is localised on a single Hf (one with 6 O neighbours). Its energy is taken from the orbital that it fills, in the distorted cell with that orbital empty, since r²SCAN would spread it out, and moves with the conduction-band bottom from r²SCAN to HSE06.", "At a charge of +2, it has 6 O at 1.97 to 2.55 Å, where Sr had 9 O at 2.40 to 2.90 Å (of which 3 O are now 3.65 to 3.76 Å away), and lies 0.7 Å off the site. At a charge of 0, it has 4 O at 2.00 to 2.18 Å, where Sr had 9 O at 2.40 to 2.90 Å (of which 5 O are now 3.53 to 3.98 Å away), and lies 1.0 Å off the site. At a charge of +1 the defect has the localised electron. 74% of its orbital is on one Hf. The Hf's 6 bonds to O, of 1.97 to 2.55 Å, change by between −0.20 and +0.24 Å.", "These energies put the crystal 25 meV per atom above its competing phases of other formulas, which is within the functional's error, so it is taken as level with them, which narrows the chemical potentials' range or fixes them.", "At a charge of +1 the defect can capture a hole from the valence-band top, which frees 4.37 eV. The atoms then move, by 5.0 amu^½ Å in mass-weighted distance, and give 1.39 eV to phonons, so the emission peaks at 2.99 eV. Of that relaxation, 0.41 eV is the correction for the cell's size, mostly for the ions' polarisation beyond it. The motion and its forces are only those within the cell. By the forces that set off that motion, the phonons' mean energy is 45 meV, and so the Huang–Rhys factor is 31. That makes the band 0.59 eV wide at half its height in the cold, and 0.70 eV at 300 K. The two states' parabolas cross 1.6 eV up, which is the classical barrier to capture without light. Any error in HSE06's gap passes into these energies. Stiff modes rule the phonons' mean energy, so the Huang–Rhys factor is a lower bound. This isn't the light of a transition within Hf's own d or f shells, which wasn't calculated. The hole is taken from its band's edge, though by this method it first traps itself in this crystal, by 0.80 eV, which would lower the zero-phonon line by as much. In our tests in GaN, this method's emission peaks were 0.15 to 0.9 eV too low.", "At a charge of +2 at least one starting structure didn't settle, or rearranged the whole cell, and is left out. Where Hf has a partly filled d or f shell, its levels are less sure, since r²SCAN misplaces such a shell. No run was made at a negative charge, since the search stops where PBEsol shows no level of the defect's own for more electrons, so such a state isn't ruled out.", "Whether the perfect crystal traps an electron as deeply isn't known.", "O₂ is taken as no richer than at 1000 K and 1 bar, and all else is at 0 K. With the Fermi level less than 3.06 eV above the valence-band top its energy is below zero, so it would form until it had pushed the Fermi level back.", "The charge +1 is stable by only 0.02 eV, which is within this method's error, so it may not be stable at all. Each charge's spin was chosen at a k-point that splits degenerate levels, and in PBEsol unless another came close there, so a higher one may be the true one. Only the nearest neighbours are listed, so longer bonds may be left out. HSE06 often makes so wide a gap too narrow, by a few tenths of an eV or, in the widest, by over 2 eV, so levels may lie further from one edge or both than is given, and one just inside the true gap may be missed. The edges' error also passes into the formation energies of charged states, and of those with a shallow or localised carrier.", "The remaining notes are on the crystal's structure and ground state.", "Another structure of this formula, one from the Materials Project in space group P4_2/ncm, lies 13 meV per atom below the crystal."]}, "run_times": {"this_property": ["Our DFT code, r²SCAN single point (7 atoms, 100 k-points): 8 s on 4 vCPUs (AMD EPYC).", "Our DFT code, HSE06 single point with band energies (7 atoms, 75 k-points, bands at 3 k-points): 24 s on 16 vCPUs (AMD EPYC).", "Our DFT code, r²SCAN single point with band energies (7 atoms, 243 k-points, bands at 4 k-points): 8 s on 4 vCPUs (AMD EPYC).", "Our DFT code, r²SCAN DFPT Γ-point phonons, permittivity and Born charges with their ground state (7 atoms, 100 k-points, further k-points of its own for the field's response): 38 s on 4 vCPUs (AMD EPYC).", "pydefect, finite-size charge corrections, 17 runs: 2 to 6 s each on 4 vCPUs (AMD EPYC), summing to 48 s.", "Our DFT code, r²SCAN single point, 5 runs (63 atoms, 1 k-point): from 18 s (charged cell) to 43 s on 4 vCPUs (Intel Xeon), summing to 2.2 min.", "Our DFT code, r²SCAN single point with band energies (7 atoms, 243 k-points, bands at 19 k-points): 8 s on 4 vCPUs (Intel Xeon).", "Its runs, timed or not, include those on the perfect crystal, and any on an element, but not those behind its hull of competing phases."]}}